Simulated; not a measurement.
{"formula": "Ca3Fe2N4", "space_group": "Imm2", "property": "lattice thermal conductivity", "of": {"temperature_K": 300}, "method": {"name": "the phonons' Boltzmann equation with three-phonon, four-phonon and isotope scattering but none by spins, and wave-like tunnelling between branches, on forces from r²SCAN", "program": "The DFT code, phono3py 4.13 and FourPhonon 1.3, with our own scripts for the force constants", "known_error": "In our test of r²SCAN near 300 K on 44 crystals that are bonded in three dimensions, it lay typically 13% above single crystals' measured values and 50% above polycrystals', and one in ten was off by a factor of 2. None of those was a metal or a magnet, or held hydrogen."}, "notes": ["The crystal is taken as perfectly ordered, and any mixing of its elements on one kind of site, as in a solid solution, would usually lower the conductivity, and greatly if their masses differ widely.", "The conductivity is a mean over directions, for the perfect lattice as it is at 0 K, whether or not that survives to this temperature.", "The force constants were fitted to the forces in 78 randomly displaced supercells, with Born charges found by perturbation theory with PBEsol+U, on the crystal as relaxed in that, with a U of 3.5 eV on Fe.", "The strongest bonds set the cubic forces' share, which says little of a loosely held atom.", "The carriers' medians are weighted by the heat that each mode carries, and that of the free path needn't be the product of the other two. These medians follow whichever modes still carry the heat, so more scattering can raise them.", "The carriers' speed along a direction is only its part that way, and the figures that name no direction are of the mean.", "Branches are counted from the lowest at each wavevector.", "The phonons' mesh has 1,170 wavevectors, and a listed mode's share of the heat is that of all its equivalent wavevectors together. The modes nearest Γ also stand for the longer waves that the mesh misses, so their shares, and those of the lowest frequencies, depend on the mesh.", "Tunnelling between branches is in the conductivity, and is left out of the shares of the heat and of the medians.", "An element's sites are numbered in the order in which the structure lists them.", "The heat capacity and the diffusivity too are the vibrations' alone.", "Wavevectors q are in the reciprocal axes of the conventional cell.", "The remaining notes are on the crystal's structure and ground state.", "r²SCAN can choose the wrong magnetic order, or give one to a crystal that really has none."], "caution": "The crystal's structure or ground state is in some doubt; see the notes after the results.", "values": {"conductivity_W_per_m_K": 3.6, "conductivity_by_axis_W_per_m_K": {"a": 3.6, "b": 4.9, "c": 2.3}, "isotopically_pure_conductivity_W_per_m_K": 3.6, "conductivity_in_100_nm_grains_W_per_m_K": 2.6, "conductivity_by_axis_within_one_100_nm_grain_W_per_m_K": {"a": 2.3, "b": 3.8, "c": 1.8}, "frequency_below_which_heat_is_carried_in_100_nm_grains_cm-1": {"50%": 86, "90%": 222}, "percent_of_heat_by_the_lowest_three_branches_in_100_nm_grains": 64, "lattice_thermal_diffusivity_mm2_per_s": 1.8, "isochoric_heat_capacity_MJ_per_m3_K": 2.02, "heat_carriers": {"median_free_path_nm": 15, "median_speed_km_per_s": 2.9, "median_lifetime_ps": 5.5, "percent_of_heat_capacity_that_carries_half_the_heat": 1.1}, "heat_carriers_along_the_best_direction": {"median_speed_km_per_s": 2.7, "median_lifetime_ps": 4.0, "percent_of_heat_capacity_that_carries_half_the_heat": 0.76}, "heat_carriers_along_the_worst_direction": {"median_speed_km_per_s": 2.0, "median_lifetime_ps": 3.6, "percent_of_heat_capacity_that_carries_half_the_heat": 1.0}, "frequency_below_which_heat_is_carried_cm-1": {"50%": 65, "90%": 192}, "percent_of_heat_by_frequency_cm-1": {"0 to 50": 37, "50 to 100": 33, "100 to 150": 14, "150 to 200": 7, "200 to 250": 4, "250 to 300": 2, "over 300": 3}, "percent_of_heat_by_branch": {"1": 24, "2": 30, "3": 20, "4": 4, "5": 5, "6": 3, "7 to 27": 13}, "modes_that_carry_the_most_heat": [{"branch": 1, "at": "q = (0, 1/5, 0)", "equivalent_wavevectors": 2, "frequency_cm-1": 21, "speed_km_per_s": 3.3, "lifetime_ps": 140, "percent_of_heat": 4.4}, {"branch": 1, "at": "q = (1/13, 0, 0)", "equivalent_wavevectors": 2, "frequency_cm-1": 14, "speed_km_per_s": 2.7, "lifetime_ps": 280, "percent_of_heat": 4.4}, {"branch": 2, "at": "q = (1/13, 0, 0)", "equivalent_wavevectors": 2, "frequency_cm-1": 17, "speed_km_per_s": 3.2, "lifetime_ps": 180, "percent_of_heat": 4.2}, {"branch": 1, "at": "q = (0, 0, 1/9)", "equivalent_wavevectors": 2, "frequency_cm-1": 15, "speed_km_per_s": 2.4, "lifetime_ps": 140, "percent_of_heat": 2.4}, {"branch": 1, "at": "q = (0, 1/5, 1/9)", "equivalent_wavevectors": 4, "frequency_cm-1": 26, "speed_km_per_s": 3.0, "lifetime_ps": 51, "percent_of_heat": 2.1}, {"branch": 3, "at": "q = (1/13, 1/5, 1/9)", "equivalent_wavevectors": 8, "frequency_cm-1": 65, "speed_km_per_s": 6.1, "lifetime_ps": 6.3, "percent_of_heat": 2.0}, {"branch": 3, "at": "q = (1/13, 1/5, 0)", "equivalent_wavevectors": 4, "frequency_cm-1": 56, "speed_km_per_s": 6.2, "lifetime_ps": 10, "percent_of_heat": 1.8}, {"branch": 3, "at": "q = (1/13, 0, 0)", "equivalent_wavevectors": 2, "frequency_cm-1": 32, "speed_km_per_s": 5.8, "lifetime_ps": 24, "percent_of_heat": 1.8}], "heat_capacity_weighted_anharmonic_linewidth_percent_of_frequency": 2.4, "cubic_forces_at_classical_thermal_displacements_percent_of_harmonic": 16, "four_phonon_percent_of_heat_carrying_phonons_scattering": 13, "tunnelling_percent_of_conductivity": 7}, "structure": {"cell": {"a": 4.822, "b": 10.27, "c": 5.906}, "sites": [["Ca", "2a", 0, 0, 0], ["Ca", "4d", 0, 0.3124, 0.2837], ["Fe", "4d", 0, 0.3846, 0.806], ["N", "2b", 0, 0.5, 0.0287], ["N", "2b", 0, 0.5, 0.5681], ["N", "4d", 0, 0.2211, 0.87]], "relaxed_in": "r²SCAN", "starting_structure": "a calculated one from the Materials Project"}, "ground_state": {"method": "r²SCAN", "program": "dft", "energy_above_hull_meV_per_atom": 88, "magnetic_order": "antiferromagnetic"}, "notes_on_the_results": {"notes": ["The forces are those of the antiferromagnetic state that was calculated, at 0 K. Its spins then have less symmetry than the crystal, so the fit averages the force constants over their domains, and misses the harmonic forces by 1.0%. Heat that the spins carry is left out, and so is their scattering of phonons. That scattering would lower the lattice's part, above all where the spins are disordered. In our test at 300 K, MnF₂, MnO and MnTe, and NiO and Fe₂O₃ with a U, came out at 0.7 to 1.4 times their measured conductivities, but Cr₂O₃ at 3.4 times.", "The conductivity would be 17% higher without four-phonon scattering, and 1% lower in the relaxation-time approximation.", "Our own correction for the longest sound waves, which phono3py's mesh samples poorly, gives 11% of the conductivity.", "The grains' walls are taken to scatter every phonon. The conductivity in grains includes 0.26 W/(m K) of tunnelling, which was calculated again with the walls' scattering added to the modes' widths. The values by axis within one grain include tunnelling.", "Tunnelling isn't calculated again for the mean values without four-phonon scattering and with one isotope of each element, but is held at 0.26 W/(m K).", "By the fitted force constants, the lowest optical mode at Γ is 98 cm⁻¹, moving the atoms mostly along c, with 89% of its kinetic energy on Ca (67% on Ca1 and 21% on Ca2); and the lowest mode of the waves that double the cell, at q = (1/2, 1/2, 0), is 53 cm⁻¹, with 59% of its kinetic energy on Ca (58% on Ca1), 25% on Fe and 16% on N (12% on N1). A mode can be low because its atoms are heavy, so these shares needn't show which atom is held most loosely.", "A separate calculation of its harmonic spectrum, by frozen waves, found no imaginary mode at its own wavevectors.", "The remaining notes are on the crystal's structure and ground state.", "Without a U, the gap in r²SCAN of a compound with moments on an open d shell can be several times too narrow."]}, "run_times": {"this_property": ["Drawing of randomly displaced supercells: 2 s on 4 vCPUs (AMD EPYC).", "r²SCAN single point, 82 runs (spin-polarised): from 20 s (54 atoms, 2×2×2 k-mesh) to 92 s (90 atoms, 12 k-points) on 16 vCPUs, summing to 62 min.", "PBEsol+U single point, 4 runs (18 atoms, spin-polarised): from 12 s (18 k-points, light settings) to 17 s (32 k-points) on 4 vCPUs (AMD EPYC), summing to 57 s.", "PBEsol+U single point (18 atoms, 128 k-points, spin-polarised): 22 s on 16 vCPUs (AMD EPYC).", "PBEsol+U search for the lowest filling of the orbitals, 2 runs (18 atoms, 8 k-points, spin-polarised, light settings): 12 to 14 s each on 4 vCPUs (AMD EPYC).", "PBEsol+U relaxation (18 atoms, 63 k-points, spin-polarised, 5 steps): 19 s on 16 vCPUs (AMD EPYC).", "PBEsol+U single point with band energies, 2 runs (18 atoms, 128 k-points, spin-polarised): 22 s (bands at 16 k-points) and 47 s (bands at 147 k-points) on 16 vCPUs (AMD EPYC).", "PBEsol+U DFPT permittivity and Born charges with their ground state (18 atoms, 128 k-points, further k-points of its own for the field's response, spin-polarised): 84 s on 16 vCPUs (AMD EPYC).", "phono3py and FourPhonon, phonon Boltzmann transport with three-phonon scattering and randomly sampled four-phonon processes, after a fit of force constants to given forces (9 atoms, 1,170 three-phonon q-points): 4.6 min on 16 vCPUs (AMD EPYC).", "Together these used 19 vCPU-hours."]}}